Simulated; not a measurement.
{"formula": "CaPo", "space_group": "Fm-3m", "property": "orbital make-up of the electronic states", "method": {"name": "r²SCAN+rVV10, with Löwdin's projections of the states", "program": "our DFT code", "known_error": "In our tests on 61 crystals, our DFT code and VASP agreed within 0.05 eV on a centre and 1 point on a share nine times in ten, but another choice of orbitals often changes a share by 10 to 60% of itself, and typically moves a centre by 0.1 eV, or by 0.3 for an early metal's d and 0.7 for a metal's p."}, "notes": ["Our DFT code projects the states on free atoms' orbitals, made orthogonal by Löwdin's method, and our own script averages over energy, so counts and shares are approximate.", "A shell's centre is the mean energy of the middle 80% of its filled states, over all its element's atoms, and its marks are the means around their 10% and 90% points. Its count includes its share of the bonds, so a formally empty shell has one too.", "Energies are from the valence-band top, and states are counted down to −17 eV. A shell may have gaps between its marks, so its centre is a mean and needn't be a level. Weight in a distant band can pull a mark far out, and the centre too.", "The shares of the highest filled and the lowest empty state are means over any states that are degenerate with them. Those within 0.3 eV can differ, since a flatter band nearby can outweigh that state.", "The rest of the states lies in shells that aren't named, such as most elements' outer s, or in no orbital, as between the atoms. Most metals' empty p shells aren't projected on, so their neighbours' counts and shares take in part of that weight.", "The empty d shell of Ca is projected on for the shares, and not for the counts.", "The d shell of Ca is wide enough to take in part of the neighbours' states, so its weight in the filled states can be too high.", "These states are calculated without spin–orbit coupling, which would split Po 6p.", "The remaining notes are on the crystal's structure and ground state.", "Nearly all the compounds of Po from which the hull is built are copies of like elements' compounds, so a missing competing phase is likelier than usual.", "Without spin–orbit coupling, the gap in r²SCAN+rVV10 of a compound of Pb, Bi or Po can be far wider than the real one, as it is in PbTe and Bi₂Te₃.", "With spin–orbit coupling a gap in r²SCAN+rVV10 is usually too narrow, so it needn't be nearer the real one than the gap without."], "structure": {"cell": {"a": 6.502}, "sites": [["Ca", "4a", 0, 0, 0], ["Po", "4b", 0.5, 0.5, 0.5]], "relaxed_in": "r²SCAN+rVV10", "starting_structure": "a calculated one from the Materials Cloud three-dimensional crystals database, as copied in the data set Massive Atomic Diversity"}, "values": {"filled_shells": {"Po 6p": {"electrons_per_atom": 5.4, "centre_eV": -1.74, "lower_mark_eV": -3.0, "upper_mark_eV": -0.9}}, "shares_within_0.3_eV_of_the_valence_band_top_percent": {"Po 6p": 93, "Ca 3d": 5, "the rest": 1}, "shares_within_0.3_eV_of_the_conduction_band_bottom_percent": {"Ca 3d": 90, "Po 6p": 2, "the rest": 8}, "shares_of_the_highest_filled_state_percent": {"Po 6p": 99, "the rest": 1}, "shares_of_the_lowest_empty_state_percent": {"Ca 3d": 92, "the rest": 8}}, "ground_state": {"method": "r²SCAN+rVV10", "program": "our DFT code", "energy_above_hull_meV_per_atom": 0, "magnetic_order": "none"}, "run_times": {"this_property": ["Our DFT code, r²SCAN+rVV10 single point with density of states, 2 runs (2 atoms, 7×7×7 k-mesh, 15×15×15 k-mesh for the density of states): 7 s each on 4 vCPUs (AMD EPYC).", "Of these, the runs added for the analysis of the shells (methods run: r²SCAN+rVV10) used 28 vCPU-seconds.", "Of these, the runs added for the analysis of the band edges (methods run: r²SCAN+rVV10) used 28 vCPU-seconds.", "A calculation may also rest on runs that weren't added for it."]}}